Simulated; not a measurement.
{"formula": "ErPuI6", "space_group": "R-3", "property": "orbital make-up of the electronic states", "method": {"name": "r²SCAN+rVV10, with Löwdin's projections of the states", "program": "our DFT code", "known_error": "In our tests on 61 crystals, our DFT code and VASP agreed within 0.05 eV on a centre and 1 point on a share nine times in ten, but another choice of orbitals often changes a share by 10 to 60% of itself, and typically moves a centre by 0.1 eV, or by 0.3 for an early metal's d and 0.7 for a metal's p."}, "notes": ["Our DFT code projects the states on free atoms' orbitals, made orthogonal by Löwdin's method, and our own script averages over energy, so counts and shares are approximate.", "A shell's centre is the mean energy of the middle 80% of its filled states, over all its element's atoms, and its marks are the means around their 10% and 90% points. Its count includes its share of the bonds, so a formally empty shell has one too.", "In reality the 5f states of Pu are much changed by spin–orbit coupling and by correlation, which are left out, so their figures are only a rough guide.", "The shares of the highest filled and the lowest empty state are means over any states that are degenerate with them. Those within 0.3 eV can differ, since a flatter band nearby can outweigh that state.", "The rest of the states lies in shells that aren't named, such as most elements' outer s, or in no orbital, as between the atoms. Most metals' empty p shells aren't projected on, so their neighbours' counts and shares take in part of that weight.", "The d shells of Er and Pu are wide enough to take in part of the neighbours' states, so their weight in the filled states can be too high.", "These states are calculated without spin–orbit coupling, which would split I 5p.", "The remaining notes are on the crystal's structure and ground state.", "Er is calculated as trivalent, with its 4f electrons held in the core, so their moment and levels are left out. Its PAW file is pslibrary's, regenerated with an added f projector that was set by agreement with VASP.", "A partly filled 5f shell has several states in r²SCAN, and a calculation can end in one that is up to 0.1 eV per atom above the lowest, with another gap and another ranking of the magnetic orders.", "r²SCAN puts the filled 5f levels of plutonium too high and the empty ones too low, so the real gap may be much wider than r²SCAN's, as it was by 1.5 to 2 eV in our tests of three dioxides.", "The ground state leaves out spin–orbit coupling, which may narrow its gap.", "r²SCAN+rVV10 can choose the wrong magnetic order, or give one to a crystal that really has none."], "caution": "The crystal's structure or ground state is in some doubt; see the notes after the results.", "values": {"filled_shells": {"Er 5d": {"electrons_per_atom": 1.8, "centre_eV": null, "lower_mark_eV": null, "upper_mark_eV": -1.3}, "Pu 6d": {"electrons_per_atom": 2.0, "centre_eV": null, "lower_mark_eV": null, "upper_mark_eV": -1.2}, "Pu 5f": {"electrons_per_atom": 5.3, "centre_eV": -0.57, "lower_mark_eV": -1.7, "upper_mark_eV": 0.0}, "I 5p": {"electrons_per_atom": 5.2, "centre_eV": -1.9, "lower_mark_eV": -3.2, "upper_mark_eV": -0.8}}, "shares_within_0.3_eV_of_the_valence_band_top_percent": {"Pu 5f": 85, "I 5p": 14, "the rest": 1}, "shares_within_0.3_eV_of_the_conduction_band_bottom_percent": {"Pu 5f": 89, "I 5p": 9, "Er 5d": 1, "the rest": 1}, "shares_of_the_highest_filled_state_percent": {"Pu 5f": 92, "I 5p": 8}, "shares_of_the_lowest_empty_state_percent": {"Pu 5f": 90, "I 5p": 6, "Er 5d": 2, "the rest": 1}}, "structure": {"cell": {"a": 7.443, "c": 20.691}, "sites": [["Er", "3a", 0, 0, 0], ["Pu", "3b", 0, 0, 0.5], ["I", "18f", 0.0075, 0.3299, 0.7485]], "relaxed_in": "r²SCAN+rVV10", "starting_structure": "a calculated one from the Alexandria database"}, "ground_state": {"method": "r²SCAN+rVV10", "program": "our DFT code", "energy_above_hull_meV_per_atom": 58, "magnetic_order_without_4f_moments": "antiferromagnetic", "kind_of_order_is_decided_in_this_method": false}, "notes_on_the_results": {"notes": ["Part of Er 5d lies far down, among the s bands, which pull its lower mark down to −10.8 eV, and can pull its centre too, which comes out at −3.14 eV, so neither is given as a value.", "Part of Pu 6d lies far down, among the s bands, which pull its lower mark down to −12.1 eV, and can pull its centre too, which comes out at −4.00 eV, so neither is given as a value.", "Energies are from the valence-band top, and states are counted down to −12 eV, or −17 for Er 5d, Pu 6d and I 5p. A shell may have gaps between its marks, so its centre is a mean and needn't be a level. Weight in a distant band can pull a mark far out, and the centre too.", "The remaining notes are on the crystal's structure and ground state.", "The ground state's moments on plutonium are the spins alone, without the orbital moments that spin–orbit coupling brings. The real moments on plutonium, and their order, may be quite different, or they may vanish.", "The magnetic order is undecided, since the lowest states are too close to rank with confidence.", "In its magnetic order, a distortion strains the crystal by up to 0.4%, which is averaged out in the structure that is given."]}, "run_times": {"this_property": ["Our DFT code, r²SCAN+rVV10 single point with density of states (16 atoms, 48 k-points, 360-point k-mesh for the density of states, spin-polarised): 6.3 min on 16 vCPUs (AMD EPYC)."]}}